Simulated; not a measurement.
{"formula": "YAu9Zn3", "space_group": "C2/m", "property": "electric field gradients and quadrupole couplings", "method": {"name": "r²SCAN", "program": "dft", "known_error": "These runs use's own PAW data, which differ from the ground state's."}, "notes": ["The gradients are for atoms at rest. Vzz is the tensor's principal value of largest size. A coupling is the size of eQVzz/h, for the isotope's tabulated quadrupole moment Q (Stone, IAEA, INDC(NDS)-0833, 2021). A site's number counts its element's sites in the structure's order.", "Spin–orbit coupling is left out, which can move the gradients at and beside Au. In our tests it moved some heavy elements' by next to nothing, and Bi's in Bi₂Se₃ by over half."], "caution": "Some of these results are doubtful; see the notes after them.", "structure": {"cell": {"a": 5.302, "b": 13.197, "c": 6.975, "beta": 108.96}, "sites": [["Y", "2a", 0, 0, 0], ["Au", "2c", 0, 0, 0.5], ["Au", "8j", 0.0789, 0.3923, 0.2112], ["Au", "8j", 0.1386, 0.1757, 0.3272], ["Zn", "2d", 0, 0.5, 0.5], ["Zn", "4e", 0.25, 0.25, 0]], "relaxed_in": "r²SCAN", "starting_structure": "a calculated one from the Alexandria database"}, "values": {"sites": {"Y": {"Vzz_1e21_V_per_m2": 1.33, "asymmetry": 0.5}, "Au1": {"Vzz_1e21_V_per_m2": 12.8, "asymmetry": 0.0, "Vzz_axis": "at 49° to its shortest bond (to Zn)", "isotope": "197Au", "quadrupole_coupling_size_MHz": 169, "highest_NQR_line_MHz": 84.7}, "Au2": {"Vzz_1e21_V_per_m2": -10.7, "asymmetry": 0.32, "Vzz_axis": "at 34° to its shortest bond (to Zn)", "isotope": "197Au", "quadrupole_coupling_size_MHz": 141, "highest_NQR_line_MHz": 71.6}, "Au3": {"Vzz_1e21_V_per_m2": 10.8, "asymmetry": 0.75, "Vzz_axis": "towards a neighbouring Au", "isotope": "197Au", "quadrupole_coupling_size_MHz": 143, "highest_NQR_line_MHz": 78.2}, "Zn1": {"Vzz_1e21_V_per_m2": -5.86, "asymmetry": 0.02, "isotope": "67Zn", "quadrupole_coupling_size_MHz": 17.3, "highest_NQR_line_MHz": 5.18}, "Zn2": {"Vzz_1e21_V_per_m2": 2.85, "asymmetry": 0.58, "isotope": "67Zn", "quadrupole_coupling_size_MHz": 8.41, "highest_NQR_line_MHz": 2.38}}}, "ground_state": {"method": "r²SCAN", "program": "dft", "energy_above_hull_meV_per_atom": 13, "magnetic_order": "none"}, "notes_on_the_results": {"notes": ["By Löwdin's projections in the DFT code, Au1's d orbitals hold 9.75 electrons, and dxy + dx²−y² − (dxz + dyz)/2 − dz² is −0.01, with z along the axis of Vzz; Au2's d orbitals hold 9.75 electrons, and dxy + dx²−y² − (dxz + dyz)/2 − dz² is +0.02, with z along the axis of Vzz; Au3's d orbitals hold 9.77 electrons, and dxy + dx²−y² − (dxz + dyz)/2 − dz² is +0.01, with z along the axis of Vzz. These counts move charge from anions to cations, so they compare only between sites with like neighbours, and to about 0.03 electron. A positive imbalance makes Vzz more positive, but uneven p orbitals, which aren't counted, often outweigh it.", "The gradient at Au1, Au2 and Au3 is less sure than the known error says. Those of linear gold(I) were 11 to 38% too small, and those of square-planar gold(III) up to 1.9 mm/s off, most of all where the measured one is near zero.", "At Y, Zn1 and Zn2, a coarser mesh of k-points may change the gradient by up to a quarter, or by 0.04 × 10²¹ V/m² where it is small."]}, "run_times": {"this_property": ["r²SCAN single point with electric field gradients (13 atoms, 864 k-points): 92 s on 16 vCPUs (Intel Xeon).", "r²SCAN single point with electric field gradients on a coarser k-mesh as a check (13 atoms, 384 k-points): 1.8 min on 4 vCPUs (Intel Xeon).", "r²SCAN single point (13 atoms, 384 k-points): 47 s on 16 vCPUs (Intel Xeon).", "Together these used 44 vCPU-minutes."]}}